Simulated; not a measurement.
{"formula": "Tb4N2Se3", "space_group": "C2/m", "property": "large polarons", "method": {"name": "r²SCAN, by Fröhlich's model and Feynman's solution of it, from the band masses, the Born charges and the vibrations at Γ", "program": "our DFT code", "known_error": "In our tests on six simple semiconductors and halides, the electrons' coupling lay within 20% of the value that follows from measurements in five (listed by Devreese, arXiv:cond-mat/0004497) and was half of it in CuCl (whose measured phonon we took from memory), and holes, edges of d or f bands and compounds of Pb, Bi or Po weren't tested; none of those tests used our PAW files with 4f in the core."}, "notes": ["Spin–orbit coupling is left out. Where an edge is made of the levels of Se, other than s levels, it can change that carrier's mass severalfold, and the other values change with the mass.", "With 4f held in the core, the band edges are those of the other electrons, and the real crystal may have a 4f level between them.", "Masses are in electron masses, at the polar phonons' energy from each band edge, and α is the Fröhlich coupling. The model leaves out short-range forces, which can trap a carrier whatever its α.", "Here k is in the reciprocal vectors of the cell that is given.", "The remaining notes are on the crystal's structure and ground state.", "Tb is calculated as trivalent, with its 4f electrons held in the core, so their moment and levels are left out. Its PAW file is pslibrary's, regenerated with an added f projector that was set by agreement with VASP.", "The gap in r²SCAN is typically 20 to 30% too narrow, by our tests."], "caution": "The crystal's structure or ground state is in some doubt; see the notes after the results.", "structure": {"cell": {"a": 13.35, "b": 3.936, "c": 10.29, "beta": 129.61}, "sites": [["Tb", "4i", 0.2433, 0, 0.3596], ["Tb", "4i", 0.4422, 0, 0.1516], ["N", "4i", 0.352, 0, 0.6378], ["Se", "2a", 0, 0, 0], ["Se", "4i", 0.166, 0, 0.7721]], "relaxed_in": "r²SCAN", "starting_structure": "a measured one from the Crystallography Open Database"}, "values": {"electron_frohlich_coupling": 1.67, "electron_polaron_binding_meV": 62, "electron_polaron_mass_m_e": 1.2, "hole_frohlich_coupling": 1.66, "hole_polaron_binding_meV": 62, "hole_polaron_mass_m_e": 1.1, "mean_longitudinal_polar_phonon_meV": 37}, "ground_state": {"method": "r²SCAN", "program": "our DFT code", "energy_above_hull_meV_per_atom": 0, "magnetic_order_without_4f_moments": "none"}, "notes_on_the_results": {"notes": ["ε∞ is 6.49 and ε₀ is 15.3, and 1/ε∞ − 1/ε₀, as a mean over directions, is 0.0886. The longitudinal polar modes that screen most lie between 11 and 81 meV. One mean stands for them only roughly.", "Electrons, at a point near k = (0.7, 0, 0.15): the conductivity mass is 0.85, and α uses ⟨√m⟩² = 0.83. Summed over the polar modes, α is 1.67, and with a mean phonon of 36 meV the length √(ħ/2mω) is 11.2 Å. The polaron is bound by 62.0 meV, and its mass is 1.2. With the band's anisotropy, the coupling adds to the polaron's mass, to first order, as α = 1.99 would in a round band. By direction and band, the masses run from about 0.36 to 2.7 or more, so one mass stands for them only roughly.", "Holes, at the zone-boundary point k = (1, 0, −0.5): the conductivity mass is 0.73, and α uses ⟨√m⟩² = 0.87. Summed over the polar modes, α is 1.66, and with a mean phonon of 37 meV the length √(ħ/2mω) is 10.9 Å. The polaron is bound by 62.3 meV, and its mass is 1.1. With the band's anisotropy, the coupling adds to the polaron's mass, to first order, as α = 2.13 would in a round band. By direction and band, the masses run from about 0.34 to 2.7 or more, so one mass stands for them only roughly.", "Each band within 0.12 eV of an edge is calculated out to 0.4 Å⁻¹ from it, and interpolated smoothly between the calculated directions. The conductivity mass is from the carriers' mean squared speed in those bands, by Boltzmann's weights. Their kT is set to two fifths of the phonons' energy, so that a parabolic band's current would be carried at that energy.", "For the coupling and the range of masses, a band is taken as a parabola in each direction, which understates α and the polaron's mass where it flattens further out. Where it doesn't reach the phonons' energy, the parabola is fitted where it comes nearest to that, and is rough. In the coupling, a split-off band counts by its Boltzmann factor at 300 K, or is left out if it's over 0.04 eV away and flat in some direction. A polaron's mass is the conductivity mass times the factor that Feynman's whole solution gives for the ellipsoid that best fits its band.", "The remaining notes are on the crystal's structure and ground state.", "Learned potentials relaxed some other structures of this formula and put them higher, and DFT didn't calculate them, so one may still be lower."]}, "run_times": {"this_property": ["Our DFT code, r²SCAN DFPT Γ-point phonons, permittivity and Born charges with their ground state (9 atoms, 81 k-points, 160-point k-mesh for the field's response in a reduced basis, 576-point k-mesh for the sum of the electric susceptibility): 7.3 min on 16 vCPUs (AMD EPYC).", "Our DFT code, r²SCAN single point with band energies (9 atoms, 48 k-points, bands at 197 k-points): 10 s on 16 vCPUs (AMD EPYC).", "Our DFT code, r²SCAN single point with band energies, 2 runs (9 atoms, 48 k-points): 9 s (bands at 1 k-point) and 19 s (bands at 105 k-points) on 4 vCPUs (AMD EPYC).", "Together these used 2.0 vCPU-hours."]}}